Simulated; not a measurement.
{"title": "Selective deposition: the packing of a layer of BuSH [butanethiol] on amorphous MoO₃ with 4.1 OH per nm² (a model of molybdenum's native oxide)", "series": [{"series": "Selective deposition: a layer of BuSH [butanethiol] on each surface", "what_changes": "the surface"}, {"series": "Selective deposition: a layer of each inhibitor on amorphous MoO₃ with 4.1 OH per nm² (a model of molybdenum's native oxide)", "what_changes": "the inhibitor"}], "layer": "a layer of C₄H₉S from BuSH, held by S–Mo bonds, in place of some of the face's OH", "equation": "BuSH + OH* → C₄H₉S* + H₂O", "notation": "A star marks what is bound to the surface.", "method": {"slab": "The slab is a free film of fixed area, which a learned potential quenched from the melt, gave three split water molecules on top, and annealed. r²SCAN+rVV10 then relaxed it, and found no lower form in three anneals of 2 ps from 600 K. Its lower part is held, and its back is bare. For this record DFT relaxed all but the 43 held atoms of the slab's 105 (Mo₂₄H₆O₇₅), in a periodic cell of 13.00 by 13.00 Å at 120° (1.46 nm²) that is 32.5 Å high.", "dft": "Plane-wave PAW DFT in our DFT code, with a cutoff of 540 eV (around which the plane waves fade out), the Γ point alone, Gaussian smearing of 0.01 eV and a dipole correction. Each gas is one molecule in a box, at the same cutoff. Structures were converged on r²SCAN+rVV10's own forces, nearly always to 0.04 eV/Å, and to 0.1 unless a doubt says otherwise, by our optimiser, in which a learned potential only chooses the next point. Each energy is then a single point with a search for lower electronic states, magnetic ones included. The values in HSE06-D3(BJ), optB88-vdW and rev-vdW-DF2 are such single points on r²SCAN+rVV10's structures, and not those methods' own minima or saddles. VASP 6.6.1 repeated r²SCAN+rVV10's single points, with its own PAW datasets and a cutoff of 600 eV.", "form": "Its form is the product of a first reaction on the clean face: condensation of its S–H with the face's O–H group. Our rule on r²SCAN+rVV10's rates picked it as the likeliest to last, of the forms that were calculated.", "search": "Molecules were added one at a time, from 477 starts in all, which the potential PET-MAD (PET-MAD-S 1.6, learned from r²SCAN without spin), with D3(BJ) added, relaxed and ranked. In that search each took the lowest site that was left, and the earlier ones kept theirs, though DFT may have preferred other sites at each coverage. The best were also annealed from 450 K with a second learned potential. At each listed coverage DFT took a few steps from the best few of each search, and relaxed the lowest. A lower packing may exist.", "lower_forms": "In r²SCAN+rVV10, the search for a precursor's reactions on this layer found the cell with 6 molecules 0.15 eV lower. DFT relaxed each such form, in which molecules or protons have moved. The energies below are the lowest forms', but the structures, their other properties and the run times are the first search's."}, "known_errors": ["This method's transition states missed our check against measurements: r²SCAN+rVV10 put 18 of 19, mostly of small molecules on silicon and metals, lower against the gas than experiments do, and was off by 0.38 eV on average (76% of their mean size, or 3.7 decades in a rate at 250 °C), and rev-vdW-DF2 by 0.30 eV (59%). A second check judged r²SCAN+rVV10's mean errors by pass marks that we fixed beforehand. Its measurements are mostly of small molecules, and its desorptions mostly of weakly bound ones, near 200 K. The 55 free-energy barriers to desorption from metals were 22% off, mostly too high, which passes, but is no better than guessing one value for all (rev-vdW-DF2 was 30% off, mostly too low, and misses). Without Au and Ag r²SCAN+rVV10's error is 32%, which would miss. The 31 on bare oxides and graphite were 18% off, which passes (rev-vdW-DF2 was 29% off, and misses). The 20 prefactors of desorption were 1.5 decades off, mostly too high, which only just passes, but is no better than guessing one value for all. The 16 free-energy barriers to a first reaction on metals were 26% off, mostly too low, which misses (rev-vdW-DF2 was 26% off, mostly too low, and misses). The 14 free-energy barriers to a layer's decomposition on metals were 51% off, mostly too high, which misses, and is no better than guessing one value for all (rev-vdW-DF2 was 50% off, and misses). The worst was four times too high, in a perfect layer that left its fragments no free site, and 3 more layers gave no value. The 10 chances that a precursor reacts at a collision were 4.2 decades off, too high in 8, which misses, and is no better than guessing one value for all (rev-vdW-DF2 was 4.0 decades off, too high in 8, and misses). About half of those references are our estimates from the dose that saturates a face, whereas the calculation is for its best site. The 12 chances that H₂ or CH₄ reacts at a collision with a metal were 1.6 decades off, too high in 12, which passes (rev-vdW-DF2 was 1.0 decades off, too high in 10, and passes). The 43 full layers' densities were 27% off, which misses. On metals the outcome was right for 42 of 43 molecules that react on heating, and 18 of 27 that leave whole, which misses. Another 5 of its slowest cases hadn't ended. No rate was checked for a precursor of Mo, Ru or Hf, on a native oxide, or for any precursor on a layer.", "Of 30 random early layers that were searched again, twice as hard and from another seed, 28 (nine on conductors) were compared in r²SCAN+rVV10, as the other two had since been given another form. The full layer's count changed in 10 (36%), by one molecule in seven and by two in three, so its density is rough. At the same coverage the mean energy of adding moved by 0.05 eV on average (4% of its mean size), either way. The first molecule's moved by over 0.1 eV in five, and by 0.69 eV (32%) at most.", "This is one patch of 1.5 nm² of one glass, whose sites differ from each other and from other patches'. It has a hollow about 5 Å deep. All of its Mo is Mo(VI), where a real native oxide has lower oxides and the metal beneath it, which can take or give electrons.", "Every molecule takes one form, that of the first on the clean face, and counts only if it lies about as close to the face as that. Later reactions, such as further bonds to the face or cross-links, are left out, as are the barriers to adding each molecule. The cell holds a whole number of molecules, so the density comes in steps of 0.68 per nm². A real layer has disorder and gaps that so small a cell can't show.", "Energies are electronic ones, extrapolated to no smearing, with no zero-point, thermal or entropy terms and no spin–orbit coupling. They hold for this slab and coverage, and the slab's size wasn't varied for this case.", "These are calculated steps on ideal slabs, and no forecast of whether or where a film grows, even where the methods agree. A rule that we built on such steps called 22 of 50 published cases of selective deposition rightly (44%), where always saying “no selectivity” gets 25."], "doubts": ["Some of these results are doubtful; see the notes after them."], "coverages": {"about": "An energy of adding is the equation's, for each molecule that was added since the row before, and is negative where that is favourable. Heights are those of each molecule's top atom above the clean face's four highest heavy atoms. The hidden share and the widest opening (a circle's diameter) are of the molecules' van der Waals spheres, seen from straight above. The spacing is the mean distance to the nearest molecule's foot. Charges are Bader's, for each molecule's largest fragment. All but the energies are r²SCAN+rVV10's.", "in_order": [{"molecules": 0, "per_nm2": 0.0, "protons_on_the_face": {"O–H": 6}, "dipole_e_Å": 0.27, "levels_from_the_vacuum_eV": {"highest_filled": -8.36, "lowest_empty": -6.07}}, {"molecules": 1, "per_nm2": 0.7, "energy_of_adding_eV": {"r²SCAN+rVV10": -0.06, "rev-vdW-DF2": -0.07, "optB88-vdW": -0.16, "HSE06-D3(BJ)": -0.28, "r²SCAN+rVV10 in VASP": -0.06}, "bonds_to_the_face": {"S–Mo": {"for_each_molecule": 2.0, "mean_Å": 2.55}}, "heights_Å": [3.6], "spacing_Å": 13.0, "hidden_share": 0.24, "widest_opening_Å": 8.5, "charge_e": -0.27, "protons_on_the_face": {"O–H": 5}, "dipole_e_Å": 0.52, "levels_from_the_vacuum_eV": {"highest_filled": -7.64, "lowest_empty": -5.77}}, {"molecules": 2, "per_nm2": 1.4, "bonds_to_the_face": {"S–Mo": {"for_each_molecule": 1.0, "mean_Å": 2.32}}, "heights_Å": [2.7, 3.0], "spacing_Å": 3.5, "hidden_share": 0.44, "widest_opening_Å": 6.2, "charge_e": -0.12, "protons_on_the_face": {"O–H": 4}, "dipole_e_Å": 0.89, "levels_from_the_vacuum_eV": {"highest_filled": -6.36, "lowest_empty": -5.27}}, {"molecules": 3, "per_nm2": 2.0, "bonds_to_the_face": {"S–Mo": {"for_each_molecule": 1.3, "mean_Å": 2.44}}, "heights_Å": [1.5, 2.7, 4.7], "spacing_Å": 3.7, "hidden_share": 0.65, "widest_opening_Å": 3.9, "charge_e": -0.18, "protons_on_the_face": {"O–H": 3}, "dipole_e_Å": 1.05, "levels_from_the_vacuum_eV": {"highest_filled": -6.27, "lowest_empty": -5.1}}, {"molecules": 4, "per_nm2": 2.7, "bonds_to_the_face": {"S–Mo": {"for_each_molecule": 1.2, "mean_Å": 2.42}}, "heights_Å": [2.6, 3.5, 4.6, 5.0], "spacing_Å": 3.5, "hidden_share": 0.78, "widest_opening_Å": 3.0, "charge_e": -0.2, "protons_on_the_face": {"O–H": 2}, "dipole_e_Å": 1.32, "levels_from_the_vacuum_eV": {"highest_filled": -6.01, "lowest_empty": -4.69}}, {"molecules": 5, "per_nm2": 3.4, "bonds_to_the_face": {"S–Mo": {"for_each_molecule": 1.2, "mean_Å": 2.41}}, "heights_Å": [1.2, 3.6, 3.9, 4.7, 5.4], "spacing_Å": 3.4, "hidden_share": 0.8, "widest_opening_Å": 2.8, "charge_e": -0.19, "protons_on_the_face": {"O–H": 1}, "dipole_e_Å": 1.56, "levels_from_the_vacuum_eV": {"highest_filled": -5.96, "lowest_empty": -4.8}}, {"molecules": 6, "per_nm2": 4.1, "is": "the full layer", "energy_of_adding": "In r²SCAN+rVV10 it's +0.26 eV between the first search's packings, and +0.12 between the lowest forms found. What lowered one of the two cells may lower the other too, so it probably lies between those.", "bonds_to_the_face": {"S–Mo": {"for_each_molecule": 1.3, "mean_Å": 2.45}}, "heights_Å": [1.3, 4.0, 4.4, 4.6, 4.8, 5.4], "spacing_Å": 2.9, "hidden_share": 0.89, "widest_opening_Å": 1.7, "charge_e": -0.2, "dipole_e_Å": 1.72, "levels_from_the_vacuum_eV": {"highest_filled": -5.72, "lowest_empty": -4.53}}]}, "full_layer": {"criterion": "By our own criterion the layer is full once further molecules would each gain over 0.5 eV less than the first, on average. That is the least limit that we use.", "molecules": 6, "per_nm2": 4.1, "beyond": "The search saw no open site left of the sort that this form needs.", "count_by_each_method_among_the_listed_coverages": {"r²SCAN+rVV10": 6, "rev-vdW-DF2": 6, "optB88-vdW": 6, "HSE06-D3(BJ)": 6}}, "values": [{"quantity": "the energy of adding the first molecule", "eV": {"r²SCAN+rVV10": -0.06, "rev-vdW-DF2": -0.07, "optB88-vdW": -0.16, "HSE06-D3(BJ)": -0.28, "r²SCAN+rVV10 in VASP": -0.06}, "agreement": "The slab's 4 methods with dispersion agree on the sign, and span 0.22 eV, or 367% of r²SCAN+rVV10's value."}, {"quantity": "the mean energy of adding a molecule, up to the full layer", "eV": {"r²SCAN+rVV10": -0.12, "rev-vdW-DF2": -0.15, "optB88-vdW": -0.29, "HSE06-D3(BJ)": -0.32, "r²SCAN+rVV10 in VASP": -0.12}, "agreement": "The slab's 4 methods with dispersion agree on the sign, and span 0.20 eV, or 167% of r²SCAN+rVV10's value."}], "notes": ["HSE06-D3(BJ)'s values are less sure, since the program warned of the clean slab, the cell with 1 molecule, the cell with 2 molecules, the cell with 3 molecules, the cell with 4 molecules, the cell with 5 molecules, the cell with 6 molecules and the layer with a hole (dispersion reference change)."], "structure": {"about": "The full layer as r²SCAN+rVV10 relaxed it, in Å, without the hydrogens on carbon. The vacuum lies along +z.", "cell_in_the_plane": [[13.0, 0.0], [-6.5, 11.26]], "molecules": ["C 2.96 4.38 18.11; C 2.48 5.58 17.30; C 2.36 6.84 18.15; C 2.55 8.14 17.37; S 4.21 8.15 16.59", "C -7.21 6.05 21.06; C -6.90 6.49 19.63; C -5.73 7.47 19.56; C -5.51 7.88 18.11; S -4.10 9.01 17.92", "C 7.52 2.71 21.51; C 7.29 2.81 20.01; C 8.33 2.00 19.24; C 8.15 2.03 17.72; S 9.60 2.66 16.78", "C 12.68 2.64 21.81; C 12.94 2.61 20.31; C 12.31 3.79 19.57; C 12.50 3.63 18.08; S 11.84 4.96 17.04", "C -2.16 12.42 21.52; C -1.51 11.48 20.51; C -2.09 11.68 19.11; C -1.45 10.73 18.12; S -2.23 10.70 16.45", "C 2.88 10.04 22.36; C 3.39 9.77 20.95; C 4.71 10.47 20.67; C 5.21 10.26 19.25; S 4.17 11.14 18.06"], "atoms_of_the_face_that_they_are_bonded_to": "Mo 9.53 4.95 17.19; Mo -2.44 8.24 16.01; Mo -4.74 11.05 16.52; Mo 4.62 10.34 15.90"}, "notes_on_the_results": {"doubts": ["By r²SCAN+rVV10 this form wouldn't be taken up in 100 s at 100 Pa and then stay for a second, between 100 and 300 °C, so the layer may not form.", "At 200 °C, with the inhibitor at 100 Pa and what it gives off at 0.1 Pa, this layer's free energy is up to 0.3 eV a cell above that of a layer of 5 molecules, by r²SCAN+rVV10 and a lone molecule's thermal terms. So it would fill only with more of the inhibitor, or less of that gas.", "D3's coefficients for Mo switch near these structures, by a step of about 0.18 eV for each such atom, so HSE06-D3(BJ)'s values are less sure."]}, "run_times": ["search for a layer's packing with the learned potential PET-MAD and D3(BJ), 7 runs (119 to 203 atoms): 2 to 487 s each on 32 vCPUs (AMD EPYC).", "r²SCAN+rVV10 relaxation in our DFT code, with the learned potential PET-MAD choosing the steps, 8 runs (105 to 165 atoms): 22 to 1,129 s each on 16 vCPUs (AMD EPYC, Intel Xeon).", "r²SCAN+rVV10 single point in our DFT code, with a search for lower electronic states, 9 runs (105 to 177 atoms): 191 to 666 s each on 16 vCPUs (AMD EPYC, Intel Xeon).", "anneals by molecular dynamics, and relaxations with a learned potential, and not DFT, 6 runs (117 to 177 atoms): 54 to 207 s each on one shared H100.", "r²SCAN+rVV10 start of a relaxation in our DFT code, with the learned potential PET-MAD choosing the steps, 30 runs (117 to 177 atoms): 84 to 569 s each on 16 vCPUs (AMD EPYC, Intel Xeon).", "r²SCAN+rVV10 relaxation of a molecule in our DFT code, with the learned potential PET-MAD choosing the steps, 2 runs (3 to 15 atoms): 24 to 32 s each on 8 vCPUs (AMD EPYC, Intel Xeon).", "r²SCAN+rVV10 single point of a molecule in our DFT code, with a search for lower electronic states, 2 runs (3 to 15 atoms): 27 to 31 s each on 8 vCPUs (AMD EPYC, Intel Xeon).", "search for a layer's weakest molecule with the learned potential PET-MAD and D3(BJ) (189 atoms): 113 s on 16 vCPUs (Intel Xeon).", "rev-vdW-DF2 single point in our DFT code, with a search for lower electronic states, 7 runs (105 to 177 atoms): 49 to 387 s each on 16 vCPUs (AMD EPYC, Intel Xeon).", "optB88-vdW single point in our DFT code, with a search for lower electronic states, 7 runs (105 to 177 atoms): 43 to 289 s each on 16 vCPUs (AMD EPYC, Intel Xeon).", "HSE06-D3(BJ) single point in our DFT code, with a search for lower electronic states (105 atoms): 23 s on one H100.", "HSE06-D3(BJ) single point in our DFT code, with a search for lower electronic states, 6 runs (117 to 177 atoms): 637 to 2,254 s each on 16 vCPUs (AMD EPYC, Intel Xeon).", "rev-vdW-DF2 single point of a molecule in our DFT code, with a search for lower electronic states, 2 runs (3 to 15 atoms): 24 to 55 s each on 8 vCPUs (AMD EPYC, Intel Xeon).", "optB88-vdW single point of a molecule in our DFT code, with a search for lower electronic states, 2 runs (3 to 15 atoms): 21 to 24 s each on 8 vCPUs (AMD EPYC, Intel Xeon).", "HSE06-D3(BJ) single point of a molecule in our DFT code, with a search for lower electronic states, 2 runs (3 to 15 atoms): 21 to 27 s each on 8 vCPUs (AMD EPYC, Intel Xeon)."]}